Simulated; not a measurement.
{"formula": "Ag2Ga2SeS3", "space_group": "C2", "property": "vacancy", "of": {"defect": "Se vacancy", "charge": 0}, "method": {"name": "r²SCAN supercell, relaxed in a fixed cell", "program": "dft", "known_error": "In 25 pure metals the vacancy's energy was 0.3 eV from the measured one on average and up to 1.1 eV off, and five vacancies other than O's in compounds with a gap were 0.2 to 1.1 eV too low; no alloy or metallic compound was checked, and of magnetic compounds only two oxides, whose O vacancies were 0.3 and 0.9 eV too high."}, "notes": ["It is in a supercell of 64 atoms that repeats every 11.8 Å.", "In the compound the chemical potential of Se is at most its element's, and wherever it is lower, the vacancy costs less by as much.", "Only the neutral defect was calculated, though in a crystal with a gap a charged one may cost less.", "The remaining notes are on the crystal's structure and ground state.", "r²SCAN puts Cu's and Ag's filled d levels too high, so such a compound's gap is typically 0.6 to 1.1 eV too narrow, and can close."], "structure": {"cell": {"a": 11.988, "b": 5.763, "c": 5.877, "beta": 118.54}, "sites": [["Ag", "4c", 0.135, 0, 0.871], ["Ga", "4c", 0.126, 0.4825, 0.3803], ["Se", "2a", 0, 0.7101, 0], ["S", "2b", 0, 0.2732, 0.5], ["S", "4c", 0.249, 0.2322, 0.2919]], "relaxed_in": "r²SCAN", "starting_structure": "a calculated one from the Materials Project"}, "values": {"formation_energy_with_its_atom_put_in_its_element_eV": 2.53, "the_same_with_no_atom_moved_eV": 3.64, "element_as": "trigonal Se (space group P3_121)", "change_of_net_moment_muB": 0.0}, "ground_state": {"method": "r²SCAN", "program": "dft", "energy_above_hull_meV_per_atom": 3, "magnetic_order": "none"}, "notes_on_the_results": {"notes": ["Relaxing moves the nearest atoms: 2 Ga by 0.26 Å inwards; 2 Ag by 1.18 Å inwards. The distances that shorten by 0.4 Å or more, to under 3.6 Å, are 1 Ag–Ag from 4.18 to 2.70 Å, 2 Ag–Ga from 4.26 to 2.86 Å, 2 Ag–Ga from 4.06 to 2.89 Å and 2 Ag–Ag from 3.77 to 3.34 Å.", "The crystal's gap in r²SCAN is 1.39 eV, and the vacancy leaves no level deep in it, and no free electrons or holes. Its empty levels lie down to about 0.3 eV under the conduction band, and its filled levels lie in the valence band or near it, so any electrons that it frees lie that low, which doesn't rule out a deep donor.", "A learned potential (PET-OMat) gave DFT its first guess. It also pushed the atoms around this vacancy to look for other minima, and the lowest that it reached in that way led DFT to the form that counts. Such a search can miss a still lower one. Also relaxed: the same site from its first guess, 0.20 eV higher (its largest move is Ga's 0.64 Å and its shortest new contact is Ga–Ga at 2.75 Å)."]}, "run_times": {"this_property": ["The learned potential PET-OMat, relaxations of a supercell with a vacancy (63 atoms, 1 defect position): 41 s on 16 vCPUs (AMD EPYC).", "r²SCAN relaxation in a fixed cell, 4 runs (5 k-points): from 27 s (63 atoms, 5 steps) to 45 s (63 atoms, 8 steps) on 16 vCPUs (AMD EPYC), summing to 2.4 min.", "r²SCAN single point, 8 runs (63 atoms): from 20 s (5 k-points) to 45 s (20 k-points) on 16 vCPUs (AMD EPYC), summing to 4.7 min.", "r²SCAN single point, 2 runs (8 atoms): 9 s (40 k-points) and 31 s (160 k-points) on 4 vCPUs (AMD EPYC).", "Together these used 2.1 vCPU-hours.", "Its runs, timed or not, include those on the perfect crystal, but not any shared ones behind its element's energy."]}}